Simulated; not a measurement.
{"formula": "Sc2SnSe", "space_group": "Pmmn", "property": "orbital make-up of the electronic states", "method": {"name": "r²SCAN, with Löwdin's projections of the states", "program": "our DFT code", "known_error": "In our tests on 61 crystals, our DFT code and VASP agreed within 0.05 eV on a centre and 1 point on a share nine times in ten, but another choice of orbitals often changes a share by 10 to 60% of itself, and typically moves a centre by 0.1 eV, or by 0.3 for an early metal's d and 0.7 for a metal's p."}, "notes": ["Our DFT code projects the states on free atoms' orbitals, made orthogonal by Löwdin's method, and our own script averages over energy, so counts and shares are approximate.", "A shell's centre is the mean energy of the middle 80% of its filled states, over all its element's atoms, and its marks are the means around their 10% and 90% points. Its count includes its share of the bonds, so a formally empty shell has one too.", "Energies are from the Fermi level, and states are counted down to −17 eV. A shell may have gaps between its marks, so its centre is a mean and needn't be a level. Weight in a distant band can pull a mark far out, and the centre too.", "Densities of states are of both spins, and are converged to about 5%, except beside narrow peaks and in dips. Those at the Fermi level are averaged over about 0.1 eV, so beside a steep edge they take in its tail.", "The rest of the states lies in shells that aren't named, such as most elements' outer s, or in no orbital, as between the atoms. Most metals' empty p shells aren't projected on, so their neighbours' counts and shares take in part of that weight.", "The d shell of Sc is wide enough to take in part of the neighbours' states, so its weight in the filled states and at the Fermi level can be too high.", "These states are calculated without spin–orbit coupling, which would split Se 4p and Sn 5p."], "values": {"filled_shells": {"Sc 3d": {"electrons_per_atom": 1.8, "centre_eV": -2.42, "lower_mark_eV": -6.6, "upper_mark_eV": -0.5}, "Sn 5s": {"electrons_per_atom": 1.5, "centre_eV": -7.46, "lower_mark_eV": -8.5, "upper_mark_eV": -5.3}, "Sn 5p": {"electrons_per_atom": 3.3, "centre_eV": -1.94, "lower_mark_eV": -4.3, "upper_mark_eV": -0.7}, "Se 4p": {"electrons_per_atom": 4.8, "centre_eV": -4.72, "lower_mark_eV": -5.7, "upper_mark_eV": -3.5}}, "states_at_the_fermi_level_per_eV_per_atom": 0.26, "mean_states_per_eV_per_atom_in_ranges_from_the_fermi_level": {"−1.5 to 0 eV": 0.52, "−0.3 to 0 eV": 0.27, "0 to 0.3 eV": 0.31, "0 to 1.5 eV": 0.74}, "shares_at_the_fermi_level_percent": {"Sc 3d": 71, "Sn 5p": 22, "Se 4p": 3, "the rest": 4}, "states_at_the_fermi_level_per_eV_per_atom_of_its_element": {"Sc 3d": 0.38, "Sn 5s": 0.002, "Sn 5p": 0.23, "Se 4p": 0.03}}, "structure": {"origin_choice": 2, "cell": {"a": 3.847, "b": 5.745, "c": 8.303}, "sites": [["Sc", "2a", 0.25, 0.25, 0.1179], ["Sc", "2a", 0.25, 0.25, 0.641], ["Sn", "2b", 0.25, 0.75, 0.624], ["Se", "2b", 0.25, 0.75, 0.117]], "relaxed_in": "r²SCAN", "starting_structure": "a calculated one from the Alexandria database"}, "ground_state": {"method": "r²SCAN", "program": "our DFT code", "energy_above_hull_meV_per_atom": 68, "magnetic_order": "none"}, "notes_on_the_results": {"notes": ["Within 1.5 eV of the Fermi level the density of states, per eV and atom and averaged over about 0.1 eV, is highest (1.77) at the upper end of that range. Within 1.5 eV of the Fermi level it is lowest (0.26) at −0.05 eV."]}, "run_times": {"this_property": ["Our DFT code, r²SCAN single point with density of states (8 atoms, 270 k-points, 1,632-point k-mesh for the density of states): 31 s on 16 vCPUs (Intel Xeon)."]}}